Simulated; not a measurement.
{"formula": "NaLiOsBr6", "space_group": "P-31c", "property": "Bader charges", "method": {"name": "r²SCAN+rVV10, with Bader's analysis of the density", "program": "our DFT code", "known_error": "In our tests on over 100 crystals, our DFT code's and VASP's mean charges of an element differed by 0.01 e in the median, and by about 0.3 e at most, in perchlorates, where our DFT code's match a calculation with all the electrons."}, "notes": ["A Bader charge is not an oxidation state: in a salt it's usually smaller, and in an alloy it also counts how the atoms share the space.", "Our own script averages the atoms' charges, and gives any maximum of the density on a bond between two like atoms of a non-metal or metalloid to those atoms.", "The values leave out spin–orbit coupling.", "The remaining notes are on the crystal's structure and ground state.", "Without a U, the gap in r²SCAN+rVV10 of a compound with moments on an open d shell can be several times too narrow.", "The magnetic orders were compared without spin–orbit coupling, which is strong on Os, and can change which is lowest.", "r²SCAN+rVV10 can choose the wrong magnetic order, or give one to a crystal that really has none."], "caution": "The crystal's structure or ground state is in some doubt; see the notes after the results.", "structure": {"cell": {"a": 6.665, "c": 12.398}, "sites": [["Na", "2b", 0, 0, 0], ["Li", "2c", "1/3", "2/3", 0.25], ["Os", "2d", "2/3", "1/3", 0.25], ["Br", "12i", 0.0206, 0.3695, 0.6339]], "relaxed_in": "r²SCAN+rVV10", "starting_structure": "a calculated one from the Alexandria database"}, "values": {"mean_charges_e": {"Na": 0.87, "Li": 0.9, "Os": 1.16, "Br": -0.49}, "mean_basin_volumes_Å3": {"Na": 9.5, "Li": 3.7, "Os": 15.5, "Br": 35.0}}, "ground_state": {"method": "r²SCAN+rVV10", "program": "our DFT code", "energy_above_hull_meV_per_atom": 32, "magnetic_order": "antiferromagnetic"}, "notes_on_the_results": {"notes": ["The remaining notes are on the crystal's structure and ground state.", "In its magnetic order, a distortion strains the crystal by up to 0.3% and shifts atoms by up to 0.02 Å, which is averaged out in the structure that is given.", "The ground state's band edges weren't searched for again with spin–orbit coupling, so its gap with that may be too wide.", "By the formula's charges, its Os has four 5d electrons, and in an octahedron spin–orbit coupling usually leaves such an ion with no moment (J = 0). So the real crystal may well have no moments on Os, and no order of them. In our tests K₂OsBr₆ and Ba₂YIrO₆ kept their moments even with the coupling, though both are really non-magnetic (Warzanowski et al., doi:10.1103/PhysRevB.108.125120, 2023; and Hammerath et al., arXiv:1707.06027, 2017)."]}, "run_times": {"this_property": ["Our DFT code, r²SCAN+rVV10 single point with Bader charges (36 atoms, 54 k-points, spin-polarised): 3.6 min on 16 vCPUs (Intel Xeon)."]}}